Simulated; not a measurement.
{"formula": "Zr3RhPd2Al3", "space_group": "P-62m", "property": "optical response and colour of a metal", "method": {"name": "r²SCAN", "program": "dft", "known_error": "In our tests on 21 metals, its reflectance near 633 nm missed the measured one by 4 percentage points in the median, but by 19 to 28 in copper, TiN and AuAl₂, and in an earlier test by 38 in VN."}, "notes": ["The spectrum is that of independent particles, without local fields or spin–orbit coupling. The free electrons' damping isn't calculated, but taken as 0.1 eV. The transitions between bands are smeared by 0.1 eV, and their lifetimes, which would smooth peaks and dips, are left out.", "A reflectance is a flat surface's at normal incidence, and the colour is that of its mirror reflection in daylight. They and ε are means over polarisations. The film is free-standing and has that mean ε, and the sunlight is AM1.5G. The sphere is far smaller than the wavelength, and a value for a range is a mean over photon energy.", "The lowest plasmon is taken as the first energy at which ε₁ rises through zero with an ε₂ under 2, or under 5 if that zero is sharp. The strongest peak of energy loss can lie far higher. Over 8 eV ε₁ often grazes zero, so the plasmon can be many eV wide, and another zero could have counted. Its energy hasn't been tested against measurement."], "structure": {"cell": {"a": 7.042, "c": 3.68}, "sites": [["Zr", "3f", 0.4058, 0, 0], ["Rh", "1a", 0, 0, 0], ["Pd", "2d", "1/3", "2/3", 0.5], ["Al", "3g", 0.7505, 0, 0.5]], "relaxed_in": "r²SCAN", "starting_structure": "a calculated one from the Open Quantum Materials Database"}, "values": {"unscreened_plasma_energy_of_free_electrons_eV": 3.41, "least_unscreened_plasma_energy_over_polarisations_eV": 2.02, "polarisation_of_plasmon_and_onset": "along c", "lowest_plasmon_eV": 16.26, "interband_onset_eV": null, "reflectance_percent": {"450 nm": 50, "550 nm": 54, "633 nm": 58, "650 nm": 59}, "permittivity_at_633_nm": {"ε1": -2.0, "ε2": 25}, "interband_ε2": {"0.5 eV": 38, "0.75 eV": 37, "1 eV": 24, "1.25 eV": 24, "1.5 eV": 28, "2 eV": 23, "3 eV": 14, "5 eV": 9.4}, "plasmonic_quality_−ε1/ε2_at_633_nm": 0.08, "colour_CIELAB": {"L*": 79, "a*": 0, "b*": 4, "C*": 4}, "sunlight_absorbed_by_an_opaque_piece_percent": 44, "daylight_through_a_10_nm_film_percent": 21, "width_of_hyperbolic_range_eV": 0.0, "absorption_of_a_small_sphere_in_water_um2_per_um3": {"400 to 700 nm": 15, "700 to 1350 nm": 4.3}, "mean_interband_ε2_from_800_to_2500_nm": 31}, "ground_state": {"method": "r²SCAN", "program": "dft", "energy_above_hull_meV_per_atom": 16, "magnetic_order": "none"}, "notes_on_the_results": {"notes": ["The free electrons' plasma energy is 3.41 eV (2.0 across c and 5.2 along c). The plasmon is given for light polarised along c, where the crystal conducts best. That polarisation's ε₁ first rises through zero at 1.12 eV, but with an ε₂ of 20 that is too damped to count as a plasmon. The lowest zero that is sharp, or has little loss, is the plasmon at 16.26 eV.", "Up to 8 eV, the mean ε₂ of the transitions between bands has local peaks of 46 at 0.6 eV and 33 at 1.7 eV. For light polarised along c, the ε₂ of the transitions between bands is already over 1 at 0.3 eV, the lowest energy that is looked at, so no onset is given. A clear window, in which it stays under 1 just above the plasmon, is looked for only where the plasmon lies under 5 eV.", "At 633 nm, depending on the polarisation, it reflects 60% across c and 55% along c, a contrast of 5 points.", "The absorption of a small sphere of it in water has no strong, clear peak between 0.5 and 5 eV, but rises to 54 μm² per μm³ by 5 eV. The sphere's plasmon needs ε₁ near −3.5 and a small ε₂.", "From 2.12 eV to 2.99 eV, ε₁ is negative for one polarisation and positive for another, and that is the widest of several such stretches. But to count as hyperbolic it has to be larger in size than ε₂ in both, and no such range is 0.05 eV wide. Within that stretch it comes nearest at 2.74 eV, where ε is −3.7 + 13i across c and 4.3 + 15i along c."]}, "run_times": {"this_property": ["r²SCAN single point with independent-particle optics (9 atoms, 432 k-points, 128 bands, k·p interpolation between the k-points): 62 s on 4 vCPUs (AMD EPYC)."]}}